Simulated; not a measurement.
{"reaction": "Cu(nacnac)(C2Me2) → Cu(nacnac) + butyne", "what": "Loss of C2Me2 from (2-butyne)(N,N'-dimethyl-2,4-pentanediiminato)copper as a neutral molecule, in the gas", "ligands": {"nacnac": "N,N'-dimethyl-2,4-pentanediiminato", "C2Me2": "2-butyne"}, "about": "Each species is calculated as one uncharged molecule in vacuum, in its lowest form found, whatever its form in a real solid, liquid or vapour. Molecules are chosen to fill series, and some have never been made.", "series": ["Loss of L from Cu(nacnac)L as a neutral molecule, in the gas", "Loss of C2Me2 from Cu(C2Me2)Z as a neutral molecule, in the gas"], "method": {"program": "The DFT code, in Gaussian basis sets, with all electrons and scalar relativity (X2C).", "structures": "Shapes, conformers and spins were searched with the learned potential OrbMol-v2. The lowest few of each spin were then relaxed in PBE0-D3(BJ), which also gave the harmonic vibrations. That used x2c-TZVPPall on C and H, and the energies' basis on other atoms.", "energies": "Single points on those structures, each with a search for lower electronic states, in x2c-TZVPPall (quadruple zeta from K on) with added diffuse functions, and with no counterpoise correction. Open shells are unrestricted, and so is a singlet where that lowers it. Each species has the spin that is lowest in ωB97M-V, which is the main method. ωB97M(2) is a double hybrid. Its second-order term can fail badly for a partly filled d shell, above all in the first row.", "CCSD(T)": "On restricted Hartree–Fock orbitals, in x2c-TZVPPall, plus MP2's change on going to x2c-QZVPPall with added diffuse functions. Hf to Hg instead have cc-pwCVTZ-PP and cc-pwCVQZ-PP, with core potentials. The valence is correlated, with any shells just under it, and the rest is frozen. It isn't extrapolated to a complete basis.", "thermal_terms": "An ideal gas at 1 bar, of rigid rotors with PBE0-D3(BJ)'s unscaled harmonic vibrations. The entropy of modes under about 100 cm⁻¹ is damped by Grimme's formula. Only one conformer counts, so entropies and free energies of floppy molecules are rough. All the methods share these terms, and the spin–orbit shift.", "charges_and_bond_orders": "Intrinsic charges and spin populations come from the DFT code's own form of intrinsic atomic orbitals, and bond orders are Wiberg–Mayer indices in similar orbitals.", "spin_orbit_coupling": "Only degenerate radicals' first-order lowering is counted, from their PBE0 orbitals, or for a free atom from the DFT code's built-in PBE atom."}, "check_against_measurements": "On 25 measured binding enthalpies of neutral ligands (mostly CO on transition metals, and amines and ethers on group 13), ωB97M-V is off by a mean of 13 kJ/mol (12%), and misses the marks that were set beforehand. Its changes between like molecules are 52% off, and 23 of the 27 clear ones have the right sign. The other methods' mean errors are PBE0-D3(BJ) 14% (a miss), r²SCAN-D4 17% (a miss), ωB97M(2) 27% (a miss), CCSD(T) 9.9% on 18. CCSD(T)'s leaves out 2 cases with a free Cu atom or opposed spins, withheld by a rule made after this check showed that such values can be far off.", "check_of_the_search": "Of 139 random reactions that were searched again, with 2.5 times the effort and other random starts, 0 of 263 species and 2 of 32 saddles came out over 4 kJ/mol lower. The largest fall in a barrier was 41 kJ/mol (13%). The reaction enthalpies moved by a mean of 0.1 kJ/mol (0.04%). That leaves out 1 whose repeat hadn't ended.", "products_less_reactants": {"enthalpy_at_298_K_kJ_per_mol": {"ωB97M-V": 112.1, "PBE0-D3(BJ)": 124.5, "r²SCAN-D4": 150.0, "ωB97M(2)": 130.3, "CCSD(T)": 123.5}, "agreement": "The 5 values agree on its sign. They span 38 kJ/mol, or 34% of ωB97M-V's.", "its_parts_kJ_per_mol": {"ωB97M-V electronic energy": 118.5, "spin–orbit shift": 0.0, "PBE0-D3(BJ) zero-point energy": -7.8, "heating to 298 K": 1.4}, "PBE0-D3(BJ)_entropy_at_298_K_J_per_mol_K": 173, "ωB97M-V_Gibbs_energy_at_1_bar_kJ_per_mol": {"298 K": 61, "500 K": 25, "700 K": -10}, "D3(BJ)_dispersion's_part_of_PBE0's_value_kJ_per_mol": 20.9}, "the_broken_bond_in_PBE0-D3(BJ)": {"ligand": "C2Me2", "binds": "by 2 of its 2 possible donor atoms", "distances_Å": {"Cu–C": [1.93, 1.93]}, "sum_of_those_bonds'_orders": 0.77, "ligand's_intrinsic_charge_e": -0.32, "ligand's_Bader_charge_e": -0.15, "electronic_energy_to_part_the_unrelaxed_fragments_kJ_per_mol": 238, "their_relaxation_afterwards_kJ_per_mol": {"the rest": -41, "the ligand": -66}}, "ceilings_on_the_rate": {"method": "A rough ceiling, as no path was searched: the equilibrium constant, times the rate at which the two products would rejoin if every collision of hard spheres 5 Å across did so, and at most kT/h. A barrier to rejoining, a change of spin or the need to line up makes the real rate lower, perhaps by powers of ten. It's the forward rate alone, in the high-pressure limit, so a small molecule at a reactor's pressure can be far slower, and a surface far faster. The rates aren't checked against measurements, and an error of 10 kJ/mol changes one 8-fold at 300 °C. The methods share their entropies, whose error can be tenfold too, and isn't in the spread.", "200 °C": {"log10_of_the_rate_per_s": {"ωB97M-V": 6.5, "PBE0-D3(BJ)": 5.1, "r²SCAN-D4": 2.3, "ωB97M(2)": 4.5, "CCSD(T)": 5.2}, "spread_across_methods_in_powers_of_ten": 4.2, "in_ωB97M-V": {"set_by": "the products' parting", "ΔH_kJ_per_mol": 110, "log10_of_the_prefactor_of_exp(−ΔH/RT)_per_s": 18.6}}, "300 °C": {"log10_of_the_rate_per_s": {"ωB97M-V": 8.6, "PBE0-D3(BJ)": 7.5, "r²SCAN-D4": 5.2, "ωB97M(2)": 6.9, "CCSD(T)": 7.6}, "spread_across_methods_in_powers_of_ten": 3.4, "in_ωB97M-V": {"set_by": "the products' parting", "ΔH_kJ_per_mol": 109, "log10_of_the_prefactor_of_exp(−ΔH/RT)_per_s": 18.5}}, "400 °C": {"log10_of_the_rate_per_s": {"ωB97M-V": 10.1, "PBE0-D3(BJ)": 9.1, "r²SCAN-D4": 7.1, "ωB97M(2)": 8.7, "CCSD(T)": 9.2}, "spread_across_methods_in_powers_of_ten": 2.9, "in_ωB97M-V": {"set_by": "the products' parting", "ΔH_kJ_per_mol": 107, "log10_of_the_prefactor_of_exp(−ΔH/RT)_per_s": 18.4}}}, "species": [{"species": "Cu(nacnac)(C2Me2)", "name": "(2-butyne)(N,N'-dimethyl-2,4-pentanediiminato)copper", "formula": "C11H19CuN2", "spin": "singlet", "starts_relaxed": {"by the learned potential": 48, "by DFT, until clearly higher": 2}, "in_PBE0-D3(BJ)": {"bonds_to_the_centre": [{"ligand": "nacnac", "count": 1, "binds": "by 2 of its 2 possible donor atoms", "distances_Å": {"Cu–N": [1.928, 1.928]}, "sum_of_those_bonds'_orders": 0.57, "ligand's_intrinsic_charge_e": -0.63}, {"ligand": "C2Me2", "count": 1, "binds": "by 2 of its 2 possible donor atoms", "distances_Å": {"Cu–C": [1.93, 1.93]}, "sum_of_those_bonds'_orders": 0.77, "ligand's_intrinsic_charge_e": -0.32}], "angles_degrees": {"C2Me2–Cu–N": [131], "N–Cu–N": [98]}, "centre's_charge_e": {"intrinsic": 0.94, "Bader": 0.72}, "dipole_moment_D": 1.31, "highest_filled_level_eV": -4.91, "orbital_gap_eV": 4.67, "zero_point_energy_kJ_per_mol": 737.8, "entropy_at_298_K_J_per_mol_K": 554, "strongest_harmonic_infrared_bands_[cm⁻¹,km/mol]": [[1425, 174], [1550, 390], [1584, 258], [1629, 269], [2995, 171]], "atoms_Å": "Cu 0.000 0.000 0.000; C -3.375 -2.550 -0.415; C -2.448 -1.365 -0.456; N -1.296 -1.415 0.184; C -1.003 -2.600 0.961; C -2.901 -0.256 -1.181; C -2.326 1.018 -1.272; C -3.141 2.060 -1.991; N -1.154 1.343 -0.762; C -0.732 2.723 -0.859; H -4.217 -2.402 -1.087; H -2.859 -3.470 -0.700; H -3.770 -2.704 0.593; H -1.847 -2.920 1.581; H -0.719 -3.452 0.330; H -0.172 -2.397 1.630; H -3.856 -0.375 -1.671; H -4.014 1.610 -2.458; H -3.488 2.832 -1.299; H -2.553 2.563 -2.762; H 0.098 2.896 -0.180; H -0.391 2.984 -1.870; H -1.523 3.429 -0.590; C 2.534 1.847 -0.236; C 1.829 0.606 0.109; C 1.768 -0.577 0.514; C 2.347 -1.827 1.022; H 2.273 2.189 -1.238; H 3.615 1.692 -0.195; H 2.284 2.651 0.460; H 3.438 -1.778 0.994; H 2.025 -2.685 0.430; H 2.045 -2.012 2.055"}}, {"species": "Cu(nacnac)", "name": "(N,N'-dimethyl-2,4-pentanediiminato)copper", "formula": "C7H13CuN2", "spin": "singlet", "spins_tried": ["singlet", "triplet"], "starts_relaxed": {"by the learned potential": 30, "by DFT, until clearly higher": 2}, "in_PBE0-D3(BJ)": {"bonds_to_the_centre": [{"ligand": "nacnac", "count": 1, "binds": "by 2 of its 2 possible donor atoms", "distances_Å": {"Cu–N": [1.844, 1.844]}, "sum_of_those_bonds'_orders": 0.78, "ligand's_intrinsic_charge_e": -0.63}], "angles_degrees": {"N–Cu–N": [121]}, "centre's_charge_e": {"intrinsic": 0.63, "Bader": 0.57}, "dipole_moment_D": 0.06, "highest_filled_level_eV": -5.25, "orbital_gap_eV": 4.65, "zero_point_energy_kJ_per_mol": 508.7, "entropy_at_298_K_J_per_mol_K": 439, "strongest_harmonic_infrared_bands_[cm⁻¹,km/mol]": [[1423, 343], [1466, 114], [1525, 462], [1578, 174], [3004, 186]], "atoms_Å": "Cu 0.000 0.000 0.000; C 2.322 -3.266 -0.296; C 1.649 -1.921 -0.370; N 0.532 -1.735 0.327; C 0.001 -2.812 1.128; C 2.284 -0.961 -1.193; C 2.008 0.382 -1.539; C 2.992 1.030 -2.477; N 0.975 1.101 -1.113; C 0.823 2.468 -1.553; H 3.222 -3.290 -0.906; H 2.598 -3.509 0.734; H 1.652 -4.058 -0.639; H -0.253 -3.693 0.528; H -0.909 -2.476 1.620; H 0.700 -3.136 1.908; H 3.182 -1.339 -1.662; H 3.786 0.341 -2.751; H 2.496 1.366 -3.391; H 3.444 1.914 -2.019; H 0.716 2.547 -2.641; H -0.072 2.892 -1.103; H 1.672 3.097 -1.261"}}, {"species": "butyne", "name": "2-butyne", "formula": "C4H6", "smiles": "CC#CC", "spin": "singlet"}], "run_times": ["search over shapes, conformers and spins, with the learned potential OrbMol-v2, 3 runs (10 to 33 atoms): 20 to 360 s each on 4 vCPUs (AMD EPYC, Intel Xeon).", "PBE0-D3(BJ) relaxations and vibrations, in the DFT code (33 atoms): 407 s on 16 vCPUs (AMD EPYC).", "single points in four functionals, with PBE0's charges and bond orders, in the DFT code (33 atoms): 226 s on 16 vCPUs (AMD EPYC).", "PBE0-D3(BJ) relaxations and vibrations, in the DFT code (23 atoms): 264 s on 8 vCPUs (AMD EPYC).", "single points in four functionals, with PBE0's charges and bond orders, in the DFT code (23 atoms): 168 s on 8 vCPUs (AMD EPYC).", "PBE0-D3(BJ) relaxations and vibrations, in the DFT code (10 atoms): 13 s on 4 vCPUs (AMD EPYC).", "single points in four functionals, with PBE0's charges and bond orders, in the DFT code (10 atoms): 22 s on 4 vCPUs (AMD EPYC).", "CCSD(T) in a triple-zeta basis, and MP2 in a quadruple-zeta one, in the DFT code, 2 runs (23 to 33 atoms): 33 to 77 s each on one H200.", "CCSD(T) in a triple-zeta basis, and MP2 in a quadruple-zeta one, in the DFT code (10 atoms): 13 s on 8 vCPUs (AMD EPYC).", "PBE0-D3(BJ) single points of the two unrelaxed fragments, in the DFT code (23 atoms): 44 s on 8 vCPUs (AMD EPYC)."]}